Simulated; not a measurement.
{"material": "amorphous SiO₂/largely crystalline HfO₂ with an oxide layer of 50% Ba and 50% P", "family": "dipole layers between amorphous silica and largely crystalline hafnia", "design": {"dopant": "P", "codopant": "Ba", "share": 50}, "added_cations_1e14_per_cm2": {"Ba": 3.63, "P": 3.63}, "method": "Learned potentials made this structure. NEP89 quenched the two films, and PET-MAD relaxed them, and then, with every mass set to 25 u, melted the middle of the stack at 5000 K, held it at 3200 K for 4.5 ps, cooled it to 1400 K in 9 ps and then to 100 K, and relaxed it. r²SCAN at 500 eV (PAW, Γ point, dipole correction) then relaxed it for up to 12 steps, towards 0.12 eV/Å. Atoms tagged 0 stayed where the potentials put them, and those tagged 2 moved as one body. The undoped stacks' and crystalline oxides' values were calculated beforehand in the DFT code, with the same PAW files. A threshold shift is the vacuum step of a blank, which is the same stack with a layer of HfO₂, less this stack's. In trials with P alone, no chain of bonds joined the silica to the hafnia in 3 of 16 cells. The shift of such a cell is that of two separate faces with the oxide between them, and not of a bonded gate stack.", "check_against_measurements": "This method missed its check: for six elements, differences between mean shifts were 0.32 V off, where 0.25 was allowed and predicting no change gives 0.44. That supports a large change's direction, and not its size. The other quantities are unchecked. No measured shift was compared for Ba. No measured shift was compared for P.", "limits": "There is no silicon channel, gate metal or fixed charge, and the layer was put at the interface by hand. The potentials have no explicit long-range electrostatics. PET-MAD's energies favour large dipoles more than r²SCAN's do, so it probably exaggerates differences between layers. The slab's free faces can set its gap. The melt's height is fixed by an assumed volume for each oxide, which the added thickness mostly repeats.", "note": "This is one small glass. Its step scatters from glass to glass by 0.6 to 1.2 V, depending on the layer, so only the mean of many is a prediction. A state's shares are as the DFT code divides it among the atoms, and another division would give other shares.", "zero_of_the_shifts": "The blank only adds HfO₂ to HfO₂, which should shift nothing, yet its vacuum step lies 0.26 ± 0.05 V from that of the stack with no layer, for an unknown cause. So the zero of these shifts is unsure by about that much, and those from the blank were mostly more negative than the measured ones.", "threshold_shift_of_all_cells_V": {"mean": -0.84, "standard_error": 0.082, "cells": 128, "mean_from_the_stack_with_no_layer": -0.575}, "r2SCAN": {"vacuum_step_hafnia_less_silica_eV": -0.234, "slab_gap_eV": 3.595, "highest_filled_state_shares": {"Si": 0.0, "O": 0.96, "Hf": 0.04, "P": 0.0, "Ba": 0.0}, "lowest_empty_state_shares": {"Si": 0.27, "O": 0.56, "Hf": 0.13, "P": 0.0, "Ba": 0.04}, "threshold_shift_V": -1.683, "largest_force_left_eV_per_angstrom": 0.081, "dopants": {"Ba": {"effective_coordination_number": 6.58, "oxygen_bond_angstrom": 2.774, "share_of_its_oxygens_on_Si": 0.14, "share_of_its_oxygens_on_Hf": 0.68}, "P": {"effective_coordination_number": 3.93, "oxygen_bond_angstrom": 1.542, "share_of_its_oxygens_on_Si": 0.0, "share_of_its_oxygens_on_Hf": 0.75}}, "Si_O_Si_bridges": 47, "oxygens_on_one_Si": 2, "O_O_bonds": 0}, "structure_from_the_learned_potentials": {"cell_angstrom": [10.5, 10.5, 30.0], "elements": "Si Si O O Si O Si O O O O O Si O O O Si O O O O Si O O Si O O O O O Si O O O O O O Si O O Si O O O Si O O O O O O Si O Si O O O Si O Si Si O Si Si Si Si Si O Si O Si O O O O Hf O Hf O O Hf O O Hf Hf Hf O Hf Hf O Hf O O O O O O O O Hf Hf O O O Hf Hf O Hf O O O O O Hf O O Hf Hf O O O Hf O O O O O Hf O O O Hf Hf O O O O Hf Hf Hf O O O O O O P P Ba Ba O O O O O O O P Ba O O O O Ba P O", "tags": "1110110010101001010011110011100110001110111001110010000001111010000001102221222211111211211112222121222122122211211222111121112111222122112121211111111111111111111111", "positions_angstrom": [[1.345, 9.501, 12.915], [10.316, 4.734, 11.186], [9.646, 7.756, 9.896], [8.092, 8.083, 7.746], [0.206, 2.79, 9.031], [7.848, 7.899, 13.343], [3.524, 4.917, 7.771], [3.116, 3.634, 6.827], [1.676, 8.786, 9.977], [4.098, 6.416, 5.279], [4.132, 3.244, 11.306], [0.769, 2.7, 5.85], [0.509, 7.805, 10.762], [2.774, 8.664, 6.249], [2.64, 6.227, 7.412], [7.628, 1.401, 9.723], [5.498, 5.743, 5.911], [0.331, 4.231, 9.744], [1.29, 6.825, 5.323], [4.812, 10.078, 5.843], [4.174, 8.495, 10.304], [4.417, 4.762, 10.708], [0.618, 6.198, 11.309], [3.447, 0.552, 10.664], [6.309, 0.128, 6.037], [5.06, 5.32, 7.418], [5.404, 8.111, 12.569], [3.98, 6.131, 11.568], [3.509, 4.741, 9.367], [6.863, 2.955, 7.481], [2.055, 2.389, 6.806], [5.147, 2.007, 9.222], [2.775, 8.636, 12.519], [10.346, 6.828, 7.665], [1.585, 2.335, 8.364], [8.13, 5.674, 8.759], [0.012, 3.339, 12.137], [7.394, 0.778, 11.223], [5.898, 1.308, 11.653], [6.619, 6.899, 5.855], [10.274, 1.717, 11.748], [0.849, 0.669, 12.495], [7.135, 7.098, 10.854], [3.594, 10.123, 8.278], [2.75, 7.057, 6.018], [8.679, 4.982, 11.235], [6.053, 4.805, 10.422], [7.324, 9.668, 11.371], [6.418, 1.572, 5.278], [9.166, 7.465, 5.424], [8.716, 1.273, 12.097], [3.431, 10.082, 6.672], [10.021, 4.987, 5.913], [7.791, 7.989, 6.138], [2.642, 0.963, 6.308], [6.151, 4.342, 5.304], [6.517, 0.387, 7.622], [4.028, 7.796, 11.768], [0.211, 8.662, 12.106], [3.147, 9.645, 9.781], [4.6, 1.765, 10.739], [9.66, 3.036, 7.833], [7.465, 5.61, 10.303], [9.029, 7.041, 8.585], [10.364, 6.546, 6.054], [6.956, 3.012, 5.847], [6.589, 1.735, 8.508], [8.534, 3.008, 5.451], [9.867, 3.431, 6.258], [10.4, 1.648, 10.135], [6.985, 8.217, 12.049], [7.341, 9.453, 5.585], [5.981, 7.394, 24.716], [8.373, 9.143, 22.708], [3.173, 0.393, 24.663], [5.712, 9.486, 17.012], [5.652, 2.144, 22.905], [9.79, 0.39, 23.194], [5.98, 0.394, 24.716], [3.124, 9.145, 22.706], [10.496, 5.654, 19.958], [3.76, 10.06, 16.672], [7.037, 8.036, 16.684], [3.773, 5.582, 20.183], [6.851, 6.781, 18.53], [7.124, 9.143, 24.293], [10.337, 7.516, 21.142], [9.119, 2.207, 20.444], [4.539, 7.394, 23.189], [4.473, 3.866, 21.07], [1.878, 8.542, 20.834], [6.568, 5.245, 17.287], [7.264, 2.471, 20.122], [5.652, 5.643, 22.904], [3.123, 2.145, 22.707], [0.731, 0.39, 24.719], [3.123, 5.647, 22.707], [4.804, 0.423, 21.08], [8.421, 3.894, 24.668], [5.41, 2.231, 20.467], [1.876, 5.641, 24.294], [5.98, 3.895, 24.718], [0.401, 9.142, 22.906], [9.261, 4.422, 18.575], [7.126, 5.643, 24.294], [1.876, 2.141, 24.294], [5.708, 5.931, 19.861], [7.125, 2.142, 24.294], [0.731, 3.892, 24.722], [3.171, 3.893, 24.662], [2.026, 1.949, 17.974], [3.977, 7.593, 21.042], [8.373, 2.145, 22.71], [3.458, 0.695, 18.28], [9.157, 5.55, 16.182], [3.173, 7.394, 24.665], [9.788, 7.391, 23.194], [4.54, 3.894, 23.19], [6.933, 8.496, 20.24], [9.853, 3.975, 21.047], [3.878, 4.926, 18.247], [5.08, 9.074, 20.148], [0.401, 5.641, 22.907], [1.91, 6.892, 19.831], [4.599, 2.411, 18.646], [2.97, 9.7, 19.574], [0.4, 2.142, 22.909], [2.104, 3.98, 17.877], [8.709, 1.676, 15.497], [9.371, 0.32, 21.122], [0.732, 7.391, 24.719], [1.877, 9.14, 24.293], [9.788, 3.891, 23.195], [0.287, 3.662, 16.743], [8.422, 7.394, 24.669], [8.422, 0.392, 24.666], [0.397, 9.475, 19.531], [8.862, 8.823, 20.41], [4.54, 0.395, 23.191], [5.417, 3.705, 17.073], [5.651, 9.144, 22.903], [1.753, 4.426, 19.776], [8.373, 5.646, 22.709], [8.74, 9.789, 18.525], [6.41, 2.912, 15.219], [5.029, 8.027, 18.342], [3.26, 4.38, 15.193], [7.275, 1.846, 15.958], [7.102, 5.742, 14.684], [8.883, 9.381, 15.138], [3.461, 3.16, 16.244], [2.348, 5.334, 16.012], [7.01, 2.318, 17.404], [4.694, 4.955, 15.213], [6.645, 0.39, 15.815], [8.78, 6.953, 19.308], [2.63, 3.822, 13.97], [10.172, 10.381, 18.44], [2.09, 7.853, 16.807], [0.559, 5.807, 17.867], [1.158, 9.501, 14.488], [5.524, 0.032, 18.664], [10.088, 1.366, 18.818], [1.061, 1.714, 15.252], [9.932, 4.846, 17.245], [0.334, 10.117, 17.099]]}, "structure_after_r2SCAN": {"cell_angstrom": [10.5, 10.5, 30.0], "elements": "Si Si O O Si O Si O O O O O Si O O O Si O O O O Si O O Si O O O O O Si O O O O O O Si O O Si O O O Si O O O O O O Si O Si O O O Si O Si Si O Si Si Si Si Si O Si O Si O O O O Hf O Hf O O Hf O O Hf Hf Hf O Hf Hf O Hf O O O O O O O O Hf Hf O O O Hf Hf O Hf O O O O O Hf O O Hf Hf O O O Hf O O O O O Hf O O O Hf Hf O O O O Hf Hf Hf O O O O O O P P Ba Ba O O O O O O O P Ba O O O O Ba P O", "tags": "1110110010101001010011110011100110001110111001110010000001111010000001102221222211111211211112222121222122122211211222111121112111222122112121211111111111111111111111", "positions_angstrom": [[1.445, 9.539, 12.855], [10.338, 4.739, 11.18], [9.666, 7.755, 9.892], [8.092, 8.083, 7.746], [0.208, 2.799, 9.027], [7.972, 8.133, 13.206], [3.524, 4.917, 7.771], [3.116, 3.634, 6.827], [1.699, 8.775, 9.956], [4.098, 6.416, 5.279], [4.147, 3.228, 11.285], [0.769, 2.7, 5.85], [0.534, 7.804, 10.758], [2.774, 8.664, 6.249], [2.64, 6.227, 7.412], [7.657, 1.487, 9.7], [5.498, 5.743, 5.911], [0.337, 4.242, 9.732], [1.29, 6.825, 5.323], [4.812, 10.078, 5.843], [4.216, 8.475, 10.229], [4.435, 4.751, 10.707], [0.632, 6.2, 11.304], [3.477, 0.529, 10.669], [6.309, 0.128, 6.037], [5.06, 5.32, 7.418], [5.474, 8.178, 12.487], [4.044, 6.148, 11.529], [3.52, 4.734, 9.364], [6.863, 2.955, 7.481], [2.055, 2.389, 6.806], [5.144, 1.984, 9.209], [2.854, 8.661, 12.44], [10.346, 6.828, 7.665], [1.585, 2.335, 8.364], [8.13, 5.674, 8.759], [0.028, 3.345, 12.128], [7.417, 0.812, 11.172], [5.928, 1.323, 11.635], [6.619, 6.899, 5.855], [10.283, 1.72, 11.73], [0.894, 0.688, 12.419], [7.162, 7.093, 10.84], [3.594, 10.123, 8.278], [2.75, 7.057, 6.018], [8.698, 4.987, 11.235], [6.076, 4.781, 10.421], [7.316, 9.702, 11.137], [6.418, 1.572, 5.278], [9.166, 7.465, 5.424], [8.733, 1.252, 12.073], [3.431, 10.082, 6.672], [10.021, 4.987, 5.913], [7.791, 7.989, 6.138], [2.642, 0.963, 6.308], [6.151, 4.342, 5.304], [6.517, 0.387, 7.622], [4.101, 7.804, 11.711], [0.288, 8.673, 12.104], [3.17, 9.63, 9.775], [4.617, 1.753, 10.733], [9.66, 3.036, 7.833], [7.473, 5.604, 10.3], [9.029, 7.041, 8.585], [10.364, 6.546, 6.054], [6.956, 3.012, 5.847], [6.589, 1.735, 8.508], [8.534, 3.008, 5.451], [9.867, 3.431, 6.258], [10.389, 1.661, 10.119], [7.042, 8.312, 11.944], [7.341, 9.453, 5.585], [6.173, 7.826, 24.387], [8.565, 9.575, 22.38], [3.365, 0.825, 24.335], [5.865, 9.862, 16.675], [5.844, 2.576, 22.576], [9.982, 0.822, 22.865], [6.172, 0.826, 24.387], [3.316, 9.577, 22.378], [10.706, 6.075, 19.643], [3.941, 10.537, 16.359], [7.24, 8.418, 16.452], [4.0, 6.015, 19.874], [7.081, 7.178, 18.206], [7.317, 9.575, 23.965], [10.553, 7.929, 20.815], [9.308, 2.655, 20.122], [4.731, 7.826, 22.86], [4.684, 4.307, 20.753], [2.102, 8.964, 20.525], [6.814, 5.594, 17.007], [7.46, 2.948, 19.801], [5.844, 6.075, 22.575], [3.315, 2.577, 22.378], [0.923, 0.822, 24.391], [3.315, 6.079, 22.378], [5.011, 0.839, 20.73], [8.613, 4.326, 24.339], [5.626, 2.671, 20.195], [2.069, 6.073, 23.965], [6.172, 4.327, 24.389], [0.594, 9.574, 22.577], [9.521, 4.796, 18.24], [7.318, 6.075, 23.966], [2.068, 2.573, 23.965], [5.915, 6.398, 19.563], [7.318, 2.574, 23.966], [0.923, 4.324, 24.393], [3.364, 4.325, 24.334], [2.261, 2.379, 17.708], [4.178, 8.026, 20.732], [8.565, 2.577, 22.381], [3.687, 1.121, 18.002], [9.416, 5.968, 15.878], [3.365, 7.826, 24.336], [9.981, 7.823, 22.866], [4.732, 4.326, 22.861], [7.165, 8.935, 19.827], [10.056, 4.413, 20.726], [4.129, 5.299, 17.956], [5.297, 9.476, 19.805], [0.593, 6.073, 22.579], [2.135, 7.342, 19.476], [4.857, 2.806, 18.355], [3.187, 10.1, 19.256], [0.592, 2.574, 22.58], [2.343, 4.406, 17.583], [8.968, 1.988, 15.224], [9.528, 0.754, 20.791], [0.925, 7.823, 24.39], [2.07, 9.572, 23.964], [9.981, 4.323, 22.866], [0.541, 4.074, 16.378], [8.614, 7.826, 24.34], [8.614, 0.824, 24.338], [0.622, 9.936, 19.294], [9.082, 9.251, 20.091], [4.732, 0.827, 22.862], [5.66, 4.065, 16.779], [5.843, 9.576, 22.575], [1.976, 4.865, 19.474], [8.565, 6.078, 22.38], [9.02, 10.193, 18.177], [6.675, 3.23, 14.896], [5.164, 8.416, 18.006], [3.514, 4.769, 14.902], [7.529, 2.173, 15.66], [7.414, 5.876, 14.356], [9.105, 9.605, 15.046], [3.683, 3.539, 15.94], [2.628, 5.741, 15.718], [7.258, 2.665, 17.095], [4.965, 5.302, 14.933], [6.88, 0.73, 15.512], [9.014, 7.357, 18.972], [2.893, 4.254, 13.659], [10.434, 10.825, 18.17], [2.407, 8.236, 16.65], [0.806, 6.199, 17.554], [1.346, 9.608, 14.423], [5.746, 0.406, 18.306], [10.306, 1.807, 18.522], [1.353, 2.0, 15.052], [10.193, 5.238, 16.922], [0.662, 10.557, 16.87]]}, "run_times": ["melt and quench of 2 cells with the learned potential PET-MAD, 64 runs (166 atoms): 2,567 to 7,205 s each on 4 vCPUs (AMD EPYC, Intel Xeon).", "r²SCAN relaxation, 128 runs (166 atoms): 124 to 1,775 s each on 16 vCPUs (AMD EPYC, Intel Xeon).", "HSE06 single point, 4 runs (166 atoms): 391 to 830 s each on 16 vCPUs (AMD EPYC)."]}